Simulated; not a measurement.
{"material": "amorphous Zn₅₈Ga₃₂Si₁₀ oxide", "nominal_atomic_percent": {"Ga": 14.16, "O": 55.75, "Si": 4.42, "Zn": 25.66}, "how_its_cells_were_made": "The learned potential PET-MAD-S 1.6 cooled 6 melts of about 99 atoms (starting temperature 2900 to 3200 K) at 65 to 70 K/ps, with its pressure corrected to DFT's, to 45% of their starting temperature, and then to 300 K in a few ps. VASP, in r²SCAN+rVV10 without spin, then relaxed each glass's atoms and volume at 0 K. Springs kept the hot anions from pairing. So fast a quench leaves more disorder than a real glass has, and the composition may really crystallise or unmix.", "cell": "Number 1 of 6. One cell's values scatter about the glass's.", "atoms_in_the_cell": {"Ga": 14, "O": 54, "Si": 4, "Zn": 25}, "structure": {"method": "A learned potential's quench, last relaxed in r²SCAN+rVV10 by our DFT code.", "cubic_cell_side_angstrom": 10.648, "positions_angstrom": {"Ga": [[10.05, 0.08, 9.16], [1.24, 6.99, 5.58], [3.42, 6.61, 8.45], [2.61, 3.49, 9.72], [9.61, 10.4, 3.77], [4.75, 0.65, 3.49], [5.54, 3.99, 2.22], [5.74, 6.3, 5.85], [3.27, 0.71, 0.72], [3.9, 8.56, 4.85], [7.94, 3.91, 5.55], [5.38, 2.34, 10.03], [3.44, 5.81, 3.56], [4.48, 9.71, 7.53]], "O": [[8.8, 1.16, 2.75], [7.44, 7.8, 3.52], [10.03, 1.26, 10.63], [8.64, 9.83, 5.22], [9.55, 6.52, 9.22], [3.04, 8.62, 8.09], [3.31, 0.36, 6.85], [8.55, 9.64, 9.22], [2.0, 3.92, 0.8], [1.68, 1.24, 1.41], [3.99, 4.14, 3.14], [9.1, 3.72, 0.9], [0.1, 5.87, 1.93], [0.26, 0.08, 7.55], [6.91, 2.93, 2.87], [3.97, 9.65, 3.4], [4.7, 6.92, 4.37], [3.72, 4.68, 8.96], [3.52, 9.57, 0.35], [4.28, 1.6, 2.02], [6.67, 5.59, 2.19], [7.99, 2.1, 5.13], [0.82, 3.69, 9.06], [1.48, 6.1, 7.18], [10.36, 9.4, 2.49], [7.38, 6.98, 6.38], [10.4, 7.2, 4.58], [3.56, 1.86, 9.91], [6.57, 0.28, 3.57], [5.88, 2.64, 8.29], [8.89, 4.89, 4.27], [2.4, 1.65, 4.7], [10.61, 0.86, 4.83], [2.94, 6.87, 2.18], [2.0, 6.72, 9.83], [5.89, 8.13, 1.37], [8.82, 4.25, 7.15], [7.29, 5.0, 9.34], [1.96, 5.51, 4.62], [2.17, 8.55, 5.45], [6.77, 1.32, 10.62], [0.75, 3.09, 3.36], [0.6, 3.14, 6.0], [4.9, 1.53, 5.09], [5.29, 3.85, 0.45], [6.21, 4.5, 5.73], [8.38, 7.19, 1.06], [0.37, 9.35, 10.23], [8.81, 1.58, 8.09], [5.28, 9.05, 5.98], [4.27, 6.01, 6.88], [5.58, 10.1, 8.87], [4.9, 7.09, 9.5], [3.35, 3.05, 6.7]], "Si": [[7.51, 1.62, 3.65], [0.85, 2.19, 4.71], [3.53, 1.67, 5.89], [7.05, 7.22, 2.04]], "Zn": [[2.58, 2.84, 2.42], [5.41, 8.77, 10.21], [6.86, 9.29, 4.81], [8.38, 4.42, 2.51], [0.22, 4.96, 3.66], [0.58, 5.73, 8.86], [7.25, 0.36, 8.98], [8.57, 6.87, 4.88], [2.12, 8.68, 9.88], [3.99, 8.41, 1.89], [7.67, 3.26, 8.45], [2.11, 4.44, 6.37], [0.36, 10.57, 1.15], [9.31, 8.2, 10.2], [9.26, 0.57, 6.43], [1.71, 9.76, 6.94], [10.38, 7.56, 2.56], [0.28, 2.96, 0.51], [10.3, 2.95, 7.68], [4.93, 4.04, 7.31], [8.36, 1.83, 0.84], [5.49, 5.39, 9.97], [1.8, 5.89, 0.95], [8.7, 5.43, 0.01], [8.14, 6.07, 7.9]]}}, "density": {"method": "The volume that VASP's r²SCAN+rVV10 gave after the learned potential's quench.", "known_error": "It was 4% from the measured density (root mean square) in 45 oxide glasses and dense films.", "g_per_cm3": 4.93}, "thermal_conductivity": {"method": "Calculated by the harmonic theory of Allen and Feldman, in r²SCAN+rVV10 without spin, by our plane-wave PAW DFT code. That relaxed the cell's atoms again at its volume, to 0.003 eV/Å, and found its force constants by perturbation theory, at 500 eV and Γ. They were interpolated to 4×4×4 wavevectors, with the long-ranged forces of the Born charges. A mode's diffusivity sums its couplings to the others by the heat flux, and we gave that sum's delta function a Gaussian's standard deviation of 1.1 meV, which is four spacings of the lower half of the modes. The modes have Bose–Einstein statistics, and the structure is frozen at every temperature. Anharmonicity, the long free paths of sound waves, any electrons' heat and a film's interfaces are left out.", "known_error": "It usually reads low, and it failed its check on films. For about 55 bulk oxide glasses at room temperature, it gave a median 0.8 of the measured value, and 0.65 to 1.1 for eight in ten. About a quarter of those were measured as diffusivities, which we multiplied by our own heat capacities. For 19 oxide and nitride films the median was 0.8 too, but that range was 0.5 to 1.6, and it predicted the changes between one laboratory's films no better than assuming none. In–Zn and In–Ga–Zn oxides read 0.45 to 0.75, and no oxide of Hf or Zr could be checked. Other temperatures are nearly unchecked, and the cold values can be much lower still, as Si₃N₄'s was at 100 K.", "at_300_k_w_per_m_k": 0.713, "along_x_y_and_z_at_300_k_w_per_m_k": [0.738, 0.722, 0.68], "by_temperature_w_per_m_k": {"100 K": 0.444, "150 K": 0.559, "200 K": 0.632, "250 K": 0.68, "300 K": 0.713, "400 K": 0.754, "500 K": 0.776, "600 K": 0.79}}, "dielectric_response": {"method": "Perturbation theory in r²SCAN+rVV10 by our DFT code, on a shifted 2×2×2 mesh, with the ions' part from the harmonic modes at Γ. One soft mode can dominate that part in a cell.", "known_error": "These weren't themselves checked against measurements. In 356 oxide cells both constants were a median 2% above those of a method in VASP, whose static constant erred by about 25% against measured oxides. That one was 1.6 to 1.8 times too high for five of nine films with much La or Zr, and only 0.4 to 0.6 of the four highest measured constants, those of Nb₂O₅, SrTa₂O₆, LaLuO₃ and a bismuth borate.", "electronic_dielectric_constant": 3.53, "static_dielectric_constant": 10.6, "mean_born_charges_e": {"Ga": 2.79, "O": -1.93, "Si": 3.28, "Zn": 2.08}}, "run_times": ["r²SCAN+rVV10 relaxation, perturbation theory with a field and Allen–Feldman sums in our DFT code (97 atoms): 498 s on 16 vCPUs (AMD EPYC)."]}